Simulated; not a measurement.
{"material": "Os(0001) on Si-ended RuSi(111) (caesium chloride structure)", "family": "metal films on silicides and a germanide", "design": {"metal": "Os(0001)", "substrate": "RuSi(111):Si"}, "interface": "Os(0001) on Si-ended RuSi(111) (caesium chloride structure)", "metal_structure": "hcp", "model": "A clean film on a clean face, at 0 K. It is strained to a common cell with at least six of its atoms to a layer, and never to a smaller one or a multiple of that, even where the two lattices match, so it usually meets the face at many different sites. The work of adhesion is the work to part them, or twice the metal's surface energy if that is less. The contact angle follows from it by the Young–Dupré equation.", "method": "r²SCAN+rVV10 with PAW at 450 eV, in the DFT code. The learned potential PET-MAD searched for the face's reconstruction and the film's placing, and DFT relaxed the lowest that it found, with the ceramic's lower half held and the film's outer layers rigid. There is no dipole correction. Each material's crystal and surface energy, and an insulator's band edges, were calculated once beforehand, and aren't among this design's timed runs.", "check_against_measurements": {"summary": "No measurement of wetting was found for these crystals, so the values are unchecked. On insulating oxides and halides, the same method's changes were 0.73 J/m² off, against 0.84 for predicting none.", "properties": {}}, "warnings": ["This face's ending names its highest atoms, or an ionic crystal's highest cation, which needn't make up its whole outer plane."], "work_of_adhesion_J_per_m2": 4.2, "work_to_part_J_per_m2": 4.2, "work_to_part_before_sides_relax_J_per_m2": 4.61, "work_to_part_by_PET_MAD_J_per_m2": 3.58, "given_back_as_sides_relax_J_per_m2": {"film": 0.13, "ceramic": 0.28}, "contact_angle_degrees": 81, "metal_surface_energy_J_per_m2": 3.64, "ceramic_surface_energy_mean_of_both_faces_J_per_m2": 2.55, "first_layer_above_highest_ceramic_atom_angstrom": 1.88, "first_layer_to_nearest_ceramic_atom": {"Os–Ru": {"least_angstrom": 2.82, "mean_angstrom": 3.05, "film_atoms": 9, "film_atoms_near_the_least": 6, "near_means_within_angstrom": 0.35}, "Os–Si": {"least_angstrom": 2.28, "mean_angstrom": 2.46, "film_atoms": 9, "film_atoms_near_the_least": 7, "near_means_within_angstrom": 0.35}}, "in_the_top_angstrom_of_a_cell_of_the_bare_face": "1 Si and 1 Ru", "area_angstrom2": 58.6, "film_principal_strains": [0.0042, 0.0042], "angle_as_laid_between_film_shortest_in_plane_bond_and_face_shortest_repeat_degrees": 0.0, "k_mesh": [4, 4, 1], "crystals": ["RuSi is indexed in Pm-3m, with a = 2.908 Å, as DFT relaxed it. It started from the Materials Project's entry mp-381, which PET-MAD relaxed first."], "structure_relaxed_by_PET_MAD": {"cell_angstrom": [[8.225, 0.0, 0.0], [4.113, 7.123, 0.0], [0.0, 0.0, 26.63]], "elements": ["Ru", "Ru", "Ru", "Ru", "Si", "Si", "Si", "Si", "Ru", "Ru", "Ru", "Ru", "Si", "Si", "Si", "Si", "Ru", "Ru", "Ru", "Ru", "Si", "Si", "Si", "Si", "Ru", "Ru", "Ru", "Ru", "Si", "Si", "Si", "Si", "Ru", "Ru", "Ru", "Ru", "Si", "Si", "Si", "Si", "Os", "Os", "Os", "Os", "Os", "Os", "Os", "Os", "Os", "Os", "Os", "Os", "Os", "Os", "Os", "Os", "Os", "Os", "Os", "Os", "Os", "Os", "Os", "Os", "Os", "Os", "Os", "Os", "Os", "Os", "Os", "Os", "Os", "Os", "Os", "Os"], "positions_angstrom": [[4.113, 2.374, 5.5], [6.169, 5.936, 5.5], [8.225, 2.374, 5.5], [10.282, 5.936, 5.5], [4.113, 7.123, 6.13], [2.056, 3.562, 6.13], [8.225, 7.123, 6.13], [6.169, 3.562, 6.13], [2.056, 1.187, 7.111], [4.113, 4.749, 7.111], [6.169, 1.187, 7.111], [8.225, 4.749, 7.111], [4.113, 2.374, 7.823], [6.169, 5.936, 7.823], [8.225, 2.374, 7.823], [10.282, 5.936, 7.823], [0.0, 0.0, 8.686], [2.056, 3.562, 8.686], [4.113, 0.0, 8.686], [6.169, 3.562, 8.686], [2.084, 1.203, 9.483], [4.112, 4.716, 9.483], [6.14, 1.203, 9.483], [8.224, 4.748, 9.521], [4.112, 2.373, 10.336], [6.202, 5.916, 10.36], [8.224, 2.41, 10.359], [10.246, 5.916, 10.359], [-0.002, -0.003, 11.092], [2.0, 3.591, 11.267], [4.112, -0.067, 11.269], [6.222, 3.592, 11.265], [2.077, 1.198, 11.959], [4.109, 4.722, 11.957], [6.144, 1.198, 11.959], [8.224, 4.743, 12.17], [4.111, 2.369, 12.755], [5.896, 6.091, 12.772], [8.222, 2.057, 12.77], [10.548, 6.092, 12.77], [16.45, 7.859, 14.604], [15.131, 5.5, 14.741], [17.862, 10.303, 14.603], [13.697, 7.9, 14.649], [12.337, 5.54, 14.648], [15.039, 10.303, 14.604], [19.2, 7.9, 14.648], [17.769, 5.499, 14.742], [20.563, 10.341, 14.742], [16.45, 9.489, 16.708], [15.079, 7.13, 16.787], [13.695, 4.732, 16.789], [13.722, 9.482, 16.789], [12.337, 7.114, 16.787], [10.981, 4.731, 16.789], [19.178, 9.482, 16.789], [17.821, 7.13, 16.788], [16.45, 4.741, 16.905], [16.449, 7.906, 18.974], [15.078, 5.531, 18.974], [17.82, 10.28, 18.974], [13.707, 7.906, 18.974], [12.336, 5.531, 18.974], [15.078, 10.28, 18.974], [19.19, 7.906, 18.974], [17.82, 5.531, 18.974], [20.561, 10.28, 18.974], [16.449, 9.489, 21.13], [15.078, 7.114, 21.13], [13.707, 4.74, 21.13], [13.707, 9.489, 21.13], [12.336, 7.114, 21.13], [10.965, 4.74, 21.13], [19.19, 9.489, 21.13], [17.82, 7.114, 21.13], [16.449, 4.74, 21.13]]}, "structure_relaxed_by_DFT": {"cell_angstrom": [[8.225, 0.0, 0.0], [4.113, 7.123, 0.0], [0.0, 0.0, 26.63]], "elements": ["Ru", "Ru", "Ru", "Ru", "Si", "Si", "Si", "Si", "Ru", "Ru", "Ru", "Ru", "Si", "Si", "Si", "Si", "Ru", "Ru", "Ru", "Ru", "Si", "Si", "Si", "Si", "Ru", "Ru", "Ru", "Ru", "Si", "Si", "Si", "Si", "Ru", "Ru", "Ru", "Ru", "Si", "Si", "Si", "Si", "Os", "Os", "Os", "Os", "Os", "Os", "Os", "Os", "Os", "Os", "Os", "Os", "Os", "Os", "Os", "Os", "Os", "Os", "Os", "Os", "Os", "Os", "Os", "Os", "Os", "Os", "Os", "Os", "Os", "Os", "Os", "Os", "Os", "Os", "Os", "Os"], "positions_angstrom": [[4.113, 2.374, 5.5], [6.169, 5.936, 5.5], [8.225, 2.374, 5.5], [10.282, 5.936, 5.5], [4.113, 7.123, 6.13], [2.056, 3.562, 6.13], [8.225, 7.123, 6.13], [6.169, 3.562, 6.13], [2.056, 1.187, 7.111], [4.113, 4.749, 7.111], [6.169, 1.187, 7.111], [8.225, 4.749, 7.111], [4.113, 2.374, 7.823], [6.169, 5.936, 7.823], [8.225, 2.374, 7.823], [10.282, 5.936, 7.823], [0.0, 0.0, 8.686], [2.056, 3.562, 8.686], [4.113, 0.0, 8.686], [6.169, 3.562, 8.686], [2.085, 1.203, 9.474], [4.113, 4.717, 9.471], [6.141, 1.203, 9.473], [8.226, 4.749, 9.501], [4.112, 2.373, 10.326], [6.21, 5.915, 10.37], [8.227, 2.419, 10.371], [10.242, 5.914, 10.37], [-0.001, -0.001, 11.077], [2.0, 3.594, 11.224], [4.113, -0.065, 11.224], [6.225, 3.594, 11.222], [2.108, 1.216, 11.94], [4.113, 4.693, 11.93], [6.119, 1.216, 11.936], [8.225, 4.747, 12.172], [4.114, 2.376, 12.73], [5.883, 6.098, 12.757], [8.224, 2.041, 12.758], [10.567, 6.099, 12.757], [16.45, 7.878, 14.589], [15.132, 5.504, 14.709], [17.851, 10.3, 14.589], [13.699, 7.904, 14.628], [12.336, 5.546, 14.629], [15.05, 10.3, 14.59], [19.2, 7.903, 14.629], [17.768, 5.504, 14.709], [20.563, 10.346, 14.709], [16.449, 9.492, 16.683], [15.08, 7.128, 16.754], [13.7, 4.737, 16.754], [13.717, 9.488, 16.754], [12.337, 7.118, 16.761], [10.975, 4.737, 16.754], [19.182, 9.489, 16.754], [17.819, 7.129, 16.754], [16.45, 4.744, 16.875], [16.449, 7.909, 18.897], [15.078, 5.534, 18.897], [17.82, 10.283, 18.897], [13.707, 7.909, 18.897], [12.336, 5.534, 18.897], [15.078, 10.283, 18.897], [19.191, 7.909, 18.897], [17.82, 5.534, 18.897], [20.562, 10.283, 18.897], [16.449, 9.492, 21.053], [15.078, 7.117, 21.053], [13.707, 4.743, 21.053], [13.707, 9.492, 21.053], [12.336, 7.117, 21.053], [10.965, 4.743, 21.053], [19.191, 9.492, 21.053], [17.82, 7.117, 21.053], [16.449, 4.743, 21.053]]}, "run_times": ["search of a film's placings with PET-MAD (76 atoms): 58 s on 16 vCPUs (AMD EPYC).", "r²SCAN+rVV10 relaxation of a slab, 5 runs (36 to 76 atoms): 60 to 295 s each on 16 vCPUs (AMD EPYC, Intel Xeon)."]}